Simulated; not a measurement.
{"material": "amorphous As₆Se₉₄", "family": "selector and phase-change alloys", "design": {"base": "Se", "second": "As", "second_percent": 6, "third": null, "third_percent": 0, "fourth": null, "fourth_percent": 0}, "nominal_atomic_percent": {"As": 6.0, "Se": 94.0}, "method": "One cell of this glass, which learned potentials quenched from the melt and DFT then relaxed. One cell's values scatter about the glass's. The melts were cooled under a load, which was chosen to bring six trial glasses near their measured densities. So fast a quench leaves more disorder than a real glass has, and the composition may really crystallise or unmix. VASP then calculated the cells in r²SCAN+rVV10 at one k-point, without spin. A learned potential proposes how the ions follow a strain or a field, and directions in which it slides are pinned. That can leave one cell's modulus a fifth too high. The moduli are Voigt's averages, an upper bound. Neighbours are counted within 0.4 Å of the sum of their covalent radii but not across four-membered rings, and their means are over the atoms. The mean bond length averages each kind of bond's median. The formation energy is from the elements' crystals and molecules, with no correction. The electrons' responses are plain r²SCAN's. The spectrum is of independent electrons on a finer mesh, with the empty bands raised by HSE06's shift. Tauc's line is fitted where α is 100,000 to 400,000 per cm. The index is at 1550 nm, from that spectrum alone. The index leaves out the defects' absorption, below the Tauc gap or under 0.25 eV in r²SCAN. A nearly gapless cell's index can be a fifth from the others'.", "check_against_measurements": {"summary": "Against measurements on chalcogenide films and glasses, this method's mean error, and its root-mean-square error in a change, were: density 3% low and 4% (32 cases, and 1 with no value); Young's modulus 14% low and 20% (32 cases); index 7% high and 11% (18 cases); dielectric constant κ 4% high and 24% (8 cases, and 2 with no value); Tauc gap 22% low and 29% (27 cases). Over amorphous materials of all sorts, they were 1% high and 2% for 50 bond lengths, and 1% high and 13% for 53 coordination numbers. Between like materials the Tauc gap did no better than predicting no change. There were too few cases to judge dielectric constant κ. No formation energy or thermal conductivity was compared.", "properties": {"density": {"bar": "met", "least_change_taken_as_resolved": "10%"}, "Young's modulus": {"bar": "missed, with an error in a change of 20%, against a bar of 13% and 44% for predicting no change", "least_change_taken_as_resolved": "22%"}, "refractive index": {"bar": "missed, with an error in a change of 11%, against a bar of 3.5% and 22% for predicting no change", "least_change_taken_as_resolved": "13%"}, "mean bond length": {"bar": "missed, with an error in a change of 2.7% among films, against a bar of 2% and 22% for predicting no change", "least_change_taken_as_resolved": "4%"}, "mean coordination number": {"bar": "missed, with an error in a change of 13% (15% among films), against a bar of 10% and 69% for predicting no change", "least_change_taken_as_resolved": "17%"}}, "failed": {"Tauc gap, between like materials": "an error in a change of 29%, against a bar of 9% and 24% for predicting no change"}}, "atoms_in_the_cell": {"As": 6, "Se": 94}, "density_g_per_cm3": 4.19, "youngs_modulus_gpa": 10.82, "mean_coordination": 2.06, "mean_bond_length_angstrom": 2.367, "formation_energy_ev_per_atom": 0.084, "static_dielectric_constant": 8.431, "refractive_index": 2.681, "tauc_gap_ev": 1.436, "bulk_modulus_gpa": 10.181, "shear_modulus_gpa": 4.09, "electronic_dielectric_constant": 7.092, "hse06_gap_between_levels_at_gamma_ev": 1.521, "failures": [], "structure_from_the_learned_potential": {"cubic_cell_side_angstrom": 14.626, "positions_angstrom": {"As": [[10.001, 9.607, 0.85], [1.976, 4.75, 0.038], [3.234, 3.668, 9.135], [9.093, 3.608, 13.592], [6.506, 7.39, 10.964], [2.458, 1.949, 5.04]], "Se": [[1.51, 2.852, 13.19], [8.432, 9.448, 7.119], [6.076, 6.736, 7.129], [0.924, 13.689, 12.727], [0.805, 7.365, 5.072], [5.431, 9.92, 8.899], [10.383, 12.869, 9.537], [11.283, 9.602, 5.773], [4.291, 9.199, 13.455], [1.019, 9.82, 0.03], [13.059, 0.013, 0.714], [8.995, 13.834, 12.698], [8.988, 2.488, 3.918], [11.904, 8.064, 7.448], [7.495, 1.284, 0.704], [4.319, 6.218, 3.724], [2.254, 12.889, 5.634], [12.84, 10.445, 9.897], [4.38, 4.805, 14.222], [9.605, 12.939, 7.277], [1.116, 6.564, 13.34], [0.76, 5.61, 11.185], [1.948, 13.69, 10.541], [8.238, 10.59, 14.143], [0.971, 10.201, 7.465], [13.131, 0.943, 7.122], [13.131, 5.554, 1.392], [13.252, 3.672, 4.567], [4.305, 7.359, 11.97], [10.31, 12.027, 3.668], [9.686, 7.118, 3.256], [14.442, 4.178, 8.311], [8.029, 4.24, 1.101], [9.192, 0.828, 2.304], [12.45, 1.058, 11.927], [7.67, 11.669, 7.605], [13.294, 12.592, 5.776], [6.825, 8.549, 5.681], [10.033, 1.504, 9.089], [7.151, 2.333, 10.714], [5.002, 1.526, 11.069], [1.83, 11.363, 1.57], [11.811, 4.276, 2.841], [11.075, 2.634, 10.888], [11.308, 5.949, 6.649], [12.392, 8.99, 13.195], [7.544, 5.001, 6.568], [1.886, 4.539, 7.296], [14.561, 1.579, 1.692], [11.812, 13.692, 4.189], [7.014, 12.876, 3.815], [0.546, 8.278, 2.824], [7.771, 7.423, 13.038], [4.079, 8.315, 2.654], [6.856, 9.744, 10.745], [1.835, 9.729, 9.6], [10.737, 5.366, 13.334], [4.787, 5.362, 9.411], [13.357, 10.45, 4.91], [14.489, 1.788, 8.876], [8.121, 6.516, 1.515], [3.624, 11.207, 9.823], [4.646, 2.79, 5.709], [8.112, 12.888, 0.018], [5.37, 14.055, 12.209], [11.239, 2.311, 7.245], [13.681, 10.832, 13.685], [9.431, 5.266, 7.931], [7.398, 4.28, 12.019], [2.633, 2.901, 2.825], [2.286, 8.918, 5.976], [11.415, 1.109, 14.136], [5.484, 8.74, 0.794], [4.463, 1.907, 7.878], [10.443, 10.597, 9.966], [6.147, 0.352, 4.736], [13.969, 1.47, 3.967], [2.246, 5.125, 3.656], [5.412, 1.761, 1.871], [8.122, 1.149, 5.674], [4.355, 11.907, 6.216], [9.839, 7.031, 11.965], [2.505, 14.384, 14.249], [3.573, 12.443, 0.434], [13.107, 8.426, 10.975], [5.112, 11.544, 4.032], [0.025, 13.594, 9.344], [14.31, 3.683, 11.988], [11.397, 11.394, 1.612], [2.888, 14.418, 3.98], [7.271, 13.278, 11.147], [8.752, 9.225, 2.906], [4.639, 2.496, 14.382], [12.984, 7.73, 2.337]]}}, "structure_relaxed_by_dft": {"cubic_cell_side_angstrom": 14.612, "positions_angstrom": {"As": [[10.089, 9.675, 0.839], [2.021, 5.061, 0.063], [3.098, 3.547, 8.863], [8.894, 3.481, 13.587], [6.787, 7.726, 10.908], [2.482, 1.895, 4.787]], "Se": [[1.273, 3.114, 13.343], [7.916, 9.64, 7.372], [5.747, 6.1, 7.459], [0.85, 13.767, 12.533], [0.881, 7.409, 5.291], [5.878, 10.232, 8.678], [10.189, 12.516, 9.848], [10.832, 9.042, 5.939], [4.522, 9.506, 13.446], [1.175, 9.879, 0.077], [12.968, 0.157, 0.583], [8.788, 13.942, 12.62], [9.347, 1.783, 3.73], [11.564, 7.838, 7.852], [7.205, 1.179, 0.587], [4.629, 6.394, 3.61], [2.157, 13.021, 5.293], [12.777, 10.337, 10.146], [4.387, 4.905, 14.084], [10.372, 12.431, 7.484], [1.33, 6.82, 13.202], [1.482, 5.755, 11.101], [1.984, 13.63, 10.356], [8.361, 10.502, 13.889], [1.259, 10.418, 7.476], [13.093, 0.876, 7.104], [13.294, 5.698, 1.46], [12.982, 3.65, 4.56], [4.648, 7.617, 12.073], [10.223, 12.235, 3.64], [9.709, 7.12, 3.057], [14.356, 4.255, 8.062], [7.981, 4.126, 1.18], [8.927, 0.295, 2.008], [12.354, 1.578, 11.967], [8.258, 12.065, 6.638], [13.31, 11.966, 5.824], [7.249, 8.402, 5.63], [9.953, 1.235, 9.121], [6.957, 2.535, 10.638], [4.85, 1.669, 11.011], [1.953, 11.5, 1.551], [11.813, 4.361, 2.702], [10.76, 2.778, 10.755], [11.102, 5.578, 7.462], [12.563, 8.819, 13.369], [7.442, 4.515, 7.135], [1.848, 4.386, 6.982], [14.385, 1.811, 1.565], [11.955, 13.502, 4.389], [6.439, 12.6, 3.466], [0.675, 8.377, 3.052], [8.109, 7.46, 12.925], [4.239, 8.489, 2.583], [6.971, 10.125, 10.733], [1.64, 9.99, 9.779], [10.721, 5.114, 13.491], [4.579, 5.385, 9.377], [12.8, 9.9, 4.96], [14.247, 2.044, 8.814], [8.014, 6.417, 1.472], [3.317, 11.405, 10.411], [4.647, 2.784, 5.493], [7.836, 12.739, 14.387], [5.234, 14.067, 11.955], [11.015, 1.971, 7.18], [13.726, 10.755, 13.792], [9.127, 5.123, 8.669], [7.26, 4.404, 12.062], [2.538, 3.122, 2.687], [2.479, 8.79, 6.251], [11.209, 1.186, 14.093], [5.726, 9.077, 0.817], [4.489, 1.951, 7.678], [10.382, 10.253, 10.357], [6.189, 0.073, 4.478], [13.954, 1.535, 3.838], [2.553, 5.311, 3.684], [5.212, 1.843, 1.812], [8.212, 0.625, 5.527], [4.169, 12.643, 6.484], [10.126, 6.705, 11.909], [2.432, 14.515, 14.038], [3.569, 12.616, 0.261], [13.312, 8.322, 11.121], [5.342, 11.169, 5.176], [0.181, 13.168, 9.141], [14.544, 4.1, 11.696], [11.249, 11.644, 1.512], [2.918, 14.443, 3.58], [7.196, 13.458, 10.889], [8.797, 9.259, 2.873], [4.491, 2.582, 14.294], [13.105, 7.845, 2.477]]}}, "run_times": ["melt and quench on a learned NEP in LAMMPS, and an anneal on PET-MAD-S 1.6, 6 runs (100 atoms): 1,048 to 1,594 s each on 4 vCPUs (AMD EPYC).", "r²SCAN+rVV10 relaxation in VASP, 6 runs (100 atoms): 586 to 2,111 s each on 16 vCPUs (AMD EPYC, Intel Xeon).", "r²SCAN response to a field in VASP, 4 runs (100 atoms): 2,051 to 4,631 s each on 16 vCPUs (AMD EPYC).", "r²SCAN+rVV10 force constants in VASP, 4 runs (100 atoms): 501 to 1,090 s each on 16 vCPUs (AMD EPYC, Intel Xeon).", "r²SCAN+rVV10 elastic constants in VASP, 6 runs (100 atoms): 676 to 1,736 s each on 16 vCPUs (AMD EPYC, Intel Xeon).", "HSE06 levels in VASP, 4 runs (100 atoms): 223 to 815 s each on 16 vCPUs (AMD EPYC).", "r²SCAN optical spectrum in VASP, 4 runs (100 atoms): 659 to 745 s each on 16 vCPUs (AMD EPYC)."]}